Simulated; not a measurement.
{"series": "Core levels after adsorption of CO on the bare (110) faces of zinc-blende semiconductors", "what_changes": "the compound", "about": "These values are gathered from the members' own records, and the series may have further members that aren't given here. A pair of members is compared in the methods that have both. The methods disagree on it if two put it in opposite orders, each by more than any stated margin, and it's otherwise too close to tell if one is within that margin. Signs are counted likewise. A percentage is null where the mean size is within the margin. Agreement between methods doesn't show that they're right.", "quantities": [{"quantity": "C 1s binding energy from the clean face's vacuum level, in eV", "methods_and_checks": ["Plane-wave PAW DFT in VASP 6.6.1, as the difference of total energies with and without a core hole, corrected on a surface for the hole's periodic images. Each functional takes the same structure, which r²SCAN+rVV10 in our DFT code relaxed, mostly from a learned potential's proposal. Each element's binding energies are tied to one measured line, so the functionals' agreement on their size shows little, and it's their changes between members that test them. The runs have a frozen core, and on our test molecules r²SCAN's 2p shifts of Al, Si, P and S were on average 6 to 7% larger than all-electron PySCF's, by up to 0.6 eV, and some metals' were off by as large a share or more. A small shift whose initial- and final-state parts nearly cancel can be off by a larger one. A member with unlike atoms of an element gives the sort that its note names. Unless the quantity names an element, that atom can be of another element from one member to the next, as the one that binds comes first. Outside metals each face has its own zero, its vacuum level, so a change of binding energy between faces includes that of their potentials, and spectra wouldn't show it as it stands. Members can differ in their site and coverage, and their own records have the known errors."], "members": [{"member": "bare GaAs(110)", "note": "1s of C in CO, bonded to O, and to Ga of the surface; its own record has a doubt; its sort is unchecked against measurements. Its energy was slow to settle, probably as electrons drifted into a level that the hole pulls down, so every functional's value may include some or all of that transfer.", "r²SCAN": 292.23, "HSE06": 292.86, "PBEsol": 292.01}, {"member": "bare In₀.₅Ga₀.₅As(110)", "note": "1s of C in CO, bonded to O, and to Ga of the surface; its own record has a doubt; its sort is unchecked against measurements. Its energy was slow to settle, probably as electrons drifted into a level that the hole pulls down, so every functional's value may include some or all of that transfer.", "r²SCAN": 292.14, "HSE06": 292.76, "PBEsol": 291.92}], "agreement": {"margin": 0.1, "all methods": {"on_each_member's_sign": {"agree": 2, "disagree": 0}, "on_each_pair's_order": {"agree": 0, "disagree": 0, "too_close_to_tell": 1}}, "HSE06 against r²SCAN": {"on_each_member's_sign": {"agree": 2, "disagree": 0}, "on_each_pair's_order": {"agree": 0, "disagree": 0, "too_close_to_tell": 1}, "mean_difference": 0.625, "mean_absolute_difference_as_percent_of_the_mean_size": 0.2, "mean_absolute_difference_in_changes_between_members_as_percent_of_their_mean_size": null}, "PBEsol against r²SCAN": {"on_each_member's_sign": {"agree": 2, "disagree": 0}, "on_each_pair's_order": {"agree": 0, "disagree": 0, "too_close_to_tell": 1}, "mean_difference": -0.22, "mean_absolute_difference_as_percent_of_the_mean_size": 0.1, "mean_absolute_difference_in_changes_between_members_as_percent_of_their_mean_size": null}}}, {"quantity": "shift from free CO's C bonded to O, in eV", "methods_and_checks": ["Plane-wave PAW DFT in VASP 6.6.1, as the difference of total energies with and without a core hole, corrected on a surface for the hole's periodic images. Each functional takes the same structure, which r²SCAN+rVV10 in our DFT code relaxed, mostly from a learned potential's proposal. Each element's binding energies are tied to one measured line, so the functionals' agreement on their size shows little, and it's their changes between members that test them. The runs have a frozen core, and on our test molecules r²SCAN's 2p shifts of Al, Si, P and S were on average 6 to 7% larger than all-electron PySCF's, by up to 0.6 eV, and some metals' were off by as large a share or more. A small shift whose initial- and final-state parts nearly cancel can be off by a larger one. A member with unlike atoms of an element gives the sort that its note names. Unless the quantity names an element, that atom can be of another element from one member to the next, as the one that binds comes first. Outside metals each face has its own zero, its vacuum level, so a change of binding energy between faces includes that of their potentials, and spectra wouldn't show it as it stands. Members can differ in their site and coverage, and their own records have the known errors."], "members": [{"member": "bare GaAs(110)", "note": "1s of C in CO, bonded to O, and to Ga of the surface; counted from free CO's C bonded to O; its own record has a doubt; its sort is unchecked against measurements. Its energy was slow to settle, probably as electrons drifted into a level that the hole pulls down, so every functional's value may include some or all of that transfer.", "r²SCAN": -4.11, "HSE06": -3.66, "PBEsol": -4.38}, {"member": "bare In₀.₅Ga₀.₅As(110)", "note": "1s of C in CO, bonded to O, and to Ga of the surface; counted from free CO's C bonded to O; its own record has a doubt; its sort is unchecked against measurements. Its energy was slow to settle, probably as electrons drifted into a level that the hole pulls down, so every functional's value may include some or all of that transfer.", "r²SCAN": -4.2, "HSE06": -3.75, "PBEsol": -4.47}], "agreement": {"margin": 0.1, "all methods": {"on_each_member's_sign": {"agree": 2, "disagree": 0}, "on_each_pair's_order": {"agree": 0, "disagree": 0, "too_close_to_tell": 1}}, "HSE06 against r²SCAN": {"on_each_member's_sign": {"agree": 2, "disagree": 0}, "on_each_pair's_order": {"agree": 0, "disagree": 0, "too_close_to_tell": 1}, "mean_difference": 0.45, "mean_absolute_difference_as_percent_of_the_mean_size": 10.8, "mean_absolute_difference_in_changes_between_members_as_percent_of_their_mean_size": null}, "PBEsol against r²SCAN": {"on_each_member's_sign": {"agree": 2, "disagree": 0}, "on_each_pair's_order": {"agree": 0, "disagree": 0, "too_close_to_tell": 1}, "mean_difference": -0.27, "mean_absolute_difference_as_percent_of_the_mean_size": 6.5, "mean_absolute_difference_in_changes_between_members_as_percent_of_their_mean_size": null}}}, {"quantity": "O 1s binding energy from the clean face's vacuum level, in eV", "methods_and_checks": ["Plane-wave PAW DFT in VASP 6.6.1, as the difference of total energies with and without a core hole, corrected on a surface for the hole's periodic images. Each functional takes the same structure, which r²SCAN+rVV10 in our DFT code relaxed, mostly from a learned potential's proposal. Each element's binding energies are tied to one measured line, so the functionals' agreement on their size shows little, and it's their changes between members that test them. The runs have a frozen core, and on our test molecules r²SCAN's 2p shifts of Al, Si, P and S were on average 6 to 7% larger than all-electron PySCF's, by up to 0.6 eV, and some metals' were off by as large a share or more. A small shift whose initial- and final-state parts nearly cancel can be off by a larger one. A member with unlike atoms of an element gives the sort that its note names. Unless the quantity names an element, that atom can be of another element from one member to the next, as the one that binds comes first. Outside metals each face has its own zero, its vacuum level, so a change of binding energy between faces includes that of their potentials, and spectra wouldn't show it as it stands. Members can differ in their site and coverage, and their own records have the known errors."], "members": [{"member": "bare GaAs(110)", "note": "1s of O in CO, bonded to C; its own record has a doubt; its sort is unchecked against measurements. Its energy was slow to settle, probably as electrons drifted into a level that the hole pulls down, so every functional's value may include some or all of that transfer. Its values, but for PBEsol's, are from a second start, which stops sooner, with less transfer of electrons, and where a transfer is real the first may be the better.", "r²SCAN": 539.28, "HSE06": 539.5, "PBEsol": 539.05}, {"member": "bare In₀.₅Ga₀.₅As(110)", "note": "1s of O in CO, bonded to C; its own record has a doubt; its sort is unchecked against measurements. Its energy was slow to settle, probably as electrons drifted into a level that the hole pulls down, so every functional's value may include some or all of that transfer.", "r²SCAN": 539.13, "HSE06": 539.37, "PBEsol": 538.94}], "agreement": {"margin": 0.1, "all methods": {"on_each_member's_sign": {"agree": 2, "disagree": 0}, "on_each_pair's_order": {"agree": 1, "disagree": 0}}, "HSE06 against r²SCAN": {"on_each_member's_sign": {"agree": 2, "disagree": 0}, "on_each_pair's_order": {"agree": 1, "disagree": 0}, "mean_difference": 0.23, "mean_absolute_difference_as_percent_of_the_mean_size": 0.0, "mean_absolute_difference_in_changes_between_members_as_percent_of_their_mean_size": 13.3}, "PBEsol against r²SCAN": {"on_each_member's_sign": {"agree": 2, "disagree": 0}, "on_each_pair's_order": {"agree": 1, "disagree": 0}, "mean_difference": -0.21, "mean_absolute_difference_as_percent_of_the_mean_size": 0.0, "mean_absolute_difference_in_changes_between_members_as_percent_of_their_mean_size": 26.7}}}, {"quantity": "shift from free CO's O bonded to C, in eV", "methods_and_checks": ["Plane-wave PAW DFT in VASP 6.6.1, as the difference of total energies with and without a core hole, corrected on a surface for the hole's periodic images. Each functional takes the same structure, which r²SCAN+rVV10 in our DFT code relaxed, mostly from a learned potential's proposal. Each element's binding energies are tied to one measured line, so the functionals' agreement on their size shows little, and it's their changes between members that test them. The runs have a frozen core, and on our test molecules r²SCAN's 2p shifts of Al, Si, P and S were on average 6 to 7% larger than all-electron PySCF's, by up to 0.6 eV, and some metals' were off by as large a share or more. A small shift whose initial- and final-state parts nearly cancel can be off by a larger one. A member with unlike atoms of an element gives the sort that its note names. Unless the quantity names an element, that atom can be of another element from one member to the next, as the one that binds comes first. Outside metals each face has its own zero, its vacuum level, so a change of binding energy between faces includes that of their potentials, and spectra wouldn't show it as it stands. Members can differ in their site and coverage, and their own records have the known errors."], "members": [{"member": "bare GaAs(110)", "note": "1s of O in CO, bonded to C; counted from free CO's O bonded to C; its own record has a doubt; its sort is unchecked against measurements. Its energy was slow to settle, probably as electrons drifted into a level that the hole pulls down, so every functional's value may include some or all of that transfer. Its values, but for PBEsol's, are from a second start, which stops sooner, with less transfer of electrons, and where a transfer is real the first may be the better.", "r²SCAN": -3.37, "HSE06": -3.1, "PBEsol": -3.7}, {"member": "bare In₀.₅Ga₀.₅As(110)", "note": "1s of O in CO, bonded to C; counted from free CO's O bonded to C; its own record has a doubt; its sort is unchecked against measurements. Its energy was slow to settle, probably as electrons drifted into a level that the hole pulls down, so every functional's value may include some or all of that transfer.", "r²SCAN": -3.53, "HSE06": -3.23, "PBEsol": -3.81}], "agreement": {"margin": 0.1, "all methods": {"on_each_member's_sign": {"agree": 2, "disagree": 0}, "on_each_pair's_order": {"agree": 1, "disagree": 0}}, "HSE06 against r²SCAN": {"on_each_member's_sign": {"agree": 2, "disagree": 0}, "on_each_pair's_order": {"agree": 1, "disagree": 0}, "mean_difference": 0.285, "mean_absolute_difference_as_percent_of_the_mean_size": 8.3, "mean_absolute_difference_in_changes_between_members_as_percent_of_their_mean_size": 18.7}, "PBEsol against r²SCAN": {"on_each_member's_sign": {"agree": 2, "disagree": 0}, "on_each_pair's_order": {"agree": 1, "disagree": 0}, "mean_difference": -0.305, "mean_absolute_difference_as_percent_of_the_mean_size": 8.8, "mean_absolute_difference_in_changes_between_members_as_percent_of_their_mean_size": 31.2}}}, {"quantity": "shift from the substrate's own line, of a surface atom that the species has changed, in eV", "methods_and_checks": ["Plane-wave PAW DFT in VASP 6.6.1, as the difference of total energies with and without a core hole, corrected on a surface for the hole's periodic images. Each functional takes the same structure, which r²SCAN+rVV10 in our DFT code relaxed, mostly from a learned potential's proposal. Each element's binding energies are tied to one measured line, so the functionals' agreement on their size shows little, and it's their changes between members that test them. The runs have a frozen core, and on our test molecules r²SCAN's 2p shifts of Al, Si, P and S were on average 6 to 7% larger than all-electron PySCF's, by up to 0.6 eV, and some metals' were off by as large a share or more. A small shift whose initial- and final-state parts nearly cancel can be off by a larger one. A member with unlike atoms of an element gives the sort that its note names. Unless the quantity names an element, that atom can be of another element from one member to the next, as the one that binds comes first. Outside metals each face has its own zero, its vacuum level, so a change of binding energy between faces includes that of their potentials, and spectra wouldn't show it as it stands. Members can differ in their site and coverage, and their own records have the known errors."], "members": [{"member": "bare GaAs(110)", "note": "2p3/2 of surface Ga bonded to 3 As, and to C of the species; its sort is unchecked against measurements", "r²SCAN": 0.31, "HSE06": 0.31, "PBEsol": 0.29}, {"member": "bare In₀.₅Ga₀.₅As(110)", "note": "2p3/2 of surface Ga bonded to 3 As, and to C of the species; its sort is unchecked against measurements", "r²SCAN": 0.25, "HSE06": 0.26, "PBEsol": 0.24}], "agreement": {"margin": 0.1, "all methods": {"on_each_member's_sign": {"agree": 2, "disagree": 0}, "on_each_pair's_order": {"agree": 0, "disagree": 0, "too_close_to_tell": 1}}, "HSE06 against r²SCAN": {"on_each_member's_sign": {"agree": 2, "disagree": 0}, "on_each_pair's_order": {"agree": 0, "disagree": 0, "too_close_to_tell": 1}, "mean_difference": 0.005, "mean_absolute_difference_as_percent_of_the_mean_size": 1.8, "mean_absolute_difference_in_changes_between_members_as_percent_of_their_mean_size": null}, "PBEsol against r²SCAN": {"on_each_member's_sign": {"agree": 2, "disagree": 0}, "on_each_pair's_order": {"agree": 0, "disagree": 0, "too_close_to_tell": 1}, "mean_difference": -0.015, "mean_absolute_difference_as_percent_of_the_mean_size": 5.4, "mean_absolute_difference_in_changes_between_members_as_percent_of_their_mean_size": null}}}]}